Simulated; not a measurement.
{"formula": "K2TlZn2F7", "space_group": "I4/mmm", "property": "relaxed structure and formation energy", "method": {"name": "r²SCAN", "program": "our DFT code", "known_error": "On oxides and halides in our tests, it missed measured formation enthalpies by 0.07 eV per atom and volumes by 1% on average. Its competing phases and elements may have used any of our builds. Put on one zero, their energies agreed within 0.13 meV per atom in nine of ten, but about one magnetic run in fifty ended in another state."}, "notes": ["A learned potential took the relaxation's first steps, and DFT finished it. No distortion of lower symmetry was looked for, except any that an order of spins or orbitals brings, so the crystal may be unstable against one.", "The values with spin–orbit coupling rest on a further run, with no atom moved. All the others leave it out. In our tests on six compounds, our DFT code and VASP differed by 0.01 eV per atom on average in the coupling's effect on the formation energy.", "The hull is built from a list of measured and predicted phases of these elements, in the same method. Most of those were relaxed by a learned potential and then loosely by DFT, which in a few left the potential's cell as it was.", "Without spin–orbit coupling, which lowers free atoms of Tl, Pb, Bi and Po, the cohesive energy is too high.", "A label such as F1 counts that element's sites, in the structure's order.", "The formation energy is relative to bcc K, hcp Tl, hcp Zn and F₂ molecules.", "Our list of phases has no other structure of this formula, so none was compared.", "Without spin–orbit coupling, the gap in r²SCAN of a halide of Tl or Pb is typically about 10% too narrow."], "values": {"formation_energy_eV_per_atom": -2.655, "energy_above_hull_meV_per_atom": 22, "cohesive_energy_eV_per_atom": 3.73, "band_gap_eV": 4.73, "gap_is_direct": false, "least_direct_gap_eV": 5.05, "density_g_per_cm3": 5.11, "volume_Å3_per_atom": 14.79, "magnetic_order": "none", "formation_energy_with_spin_orbit_eV_per_atom": -2.639, "band_gap_with_spin_orbit_eV": 4.65, "least_direct_gap_with_spin_orbit_eV": 4.79, "dimensions_of_bonding": 3, "is_polar": false, "nearest_neighbours_Å": {"Zn–F": 2.0, "K–F": 2.61, "Tl–F": 2.89}, "neighbours": {"K": "9 F (1 at 2.61, 4 at 2.76 and 4 at 2.89 Å)", "Tl": "12 F (4 at 2.89 and 8 at 2.93 Å) [TlF₁₂ cuboctahedron]", "Zn": "6 F (1 at 2.00, 4 at 2.04 and 1 at 2.08 Å) [ZnF₆ octahedron]", "F1": "2 Zn at 2.08 Å (180° apart) and 4 Tl at 2.89 Å", "F2": "1 Zn at 2.00 Å and 5 K (1 at 2.61 and 4 at 2.89 Å)", "F3": "2 Zn at 2.04 Å (179° apart), 2 K at 2.76 Å and 2 Tl at 2.93 Å"}, "shortest_distances_of_other_pairs_Å": {"K–Zn": 3.44, "Tl–Zn": 3.56, "K–Tl": 3.94, "K–K": 3.99}, "lowest_mixture_of_other_formulas": [{"formula": "KZnF3", "space_group": "Pm-3m", "share_of_atoms": 0.833, "formation_energy_eV_per_atom": -2.836, "structure_is_from": "the Materials Project"}, {"formula": "TlF", "space_group": "Pbcm", "share_of_atoms": 0.167, "formation_energy_eV_per_atom": -1.882, "structure_is_from": "the Materials Project"}], "energy_above_that_mixture_meV_per_atom": 22}, "structure": {"cell": {"a": 4.084, "c": 21.274}, "sites": [["K", "4e", 0, 0, 0.1854], ["Tl", "2a", 0, 0, 0], ["Zn", "4e", 0, 0, 0.4022], ["F", "2b", 0, 0, 0.5], ["F", "4e", 0, 0, 0.3081], ["F", "8g", 0, 0.5, 0.0984]], "relaxed_in": "r²SCAN", "before_relaxation": {"source": "a calculated one from the Alexandria database", "space_group": "I4/mmm", "cell": {"a": 4.171, "c": 21.611}, "sites": [["K", "4e", 0, 0, 0.1857], ["Tl", "2a", 0, 0, 0], ["Zn", "4e", 0, 0, 0.4018], ["F", "2b", 0, 0, 0.5], ["F", "4e", 0, 0, 0.3077], ["F", "8g", 0, 0.5, 0.0986]]}}, "notes_on_the_results": {"notes": ["Through its 12 F, Tl shares faces with 4 Tl and 8 Zn, and corners with 4 Tl. Through its 6 F, Zn shares faces with 4 Tl, and corners with 5 Zn (Zn–F–Zn 179 to 180°). That count leaves out K.", "No moments survive from a start with parallel spins.", "The band gap is indirect, from the zone-boundary point k = (0.5, 0, 0.5) to the zone-boundary point k = (0, 0, 1). The least direct gap lies at the zone-boundary point k = (0.5, 0, 0.5). Here k is in the reciprocal axes of the conventional cell."]}, "run_times": {"relaxation_and_ground_state": ["The learned potential PET-MAD, first guess at the structure, which DFT may not use (12 atoms): 9 s on 4 vCPUs (AMD EPYC).", "Our DFT code, r²SCAN single point, 2 runs (12 atoms): 12 s (49 k-points) and 18 s (64 k-points, spin-polarised) on 4 vCPUs (Intel Xeon).", "Our DFT code, r²SCAN relaxation (12 atoms, 64 k-points, 6 steps): 16 s on 4 vCPUs (Intel Xeon).", "Our DFT code, r²SCAN relaxation (12 atoms, 243 k-points, 2 steps): 6 s on 16 vCPUs (Intel Xeon).", "Our DFT code, r²SCAN single point with band energies, 2 runs (12 atoms, 64 k-points): 14 s (bands at 19 k-points) and 18 s (bands at 53 k-points) on 4 vCPUs (Intel Xeon).", "Our DFT code, r²SCAN+SOC single point with band energies (12 atoms, 49 k-points, bands at 8 k-points): 18 s on 4 vCPUs (Intel Xeon).", "Together these used 8.6 vCPU-minutes."]}}